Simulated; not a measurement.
{"property": "capture of carriers at a defect's level", "host": "α-Al₂O₃", "formula": "Al2O3", "space_group": "R-3c", "defect": "Ta on a site of Al", "symbol": "Ta_Al", "level": "(-3/-4)", "method": "Every value is calculated by DFT, and not measured, in our plane-wave PAW DFT code. Each is under its method's name: the screened hybrid HSE06; DD-r²SCAN, which is r²SCAN with a share of 1/ε∞ = 0.322 of unscreened exact exchange; the middle-range hybrid HISS; or plain r²SCAN, whose gap is too narrow. The cell has 190 sites, on r²SCAN's lattice, with one mean-value k-point and smooth cutoffs centred on 510 eV (HSE06 and HISS) and 540 eV (DD-r²SCAN and r²SCAN). Each charge's start came from a search of many sites, shapes and spins in r²SCAN and HSE06. HSE06 relaxed those starts. To find two states that a downhill path joins, one charge's structure is then given the other charge and relaxed. Each method relaxed both states at those spins, and followed each along the line through the minima, with closed shells kept unpolarised. Lower electronic states were searched for at both minima's structures, and not at the other points. The points take a looser SCF tolerance than the default, which moved a test's energy by under 0.2 meV. Where the carrier leaves its orbital on the defect, the difference of the two curves is extended as a straight line. Levels have Kumagai and Oba's correction (Phys. Rev. B 89, 195205), and count from that method's own band edges. The ions beyond the cell are added, as a second vibration that a point charge displaces, to the relaxation energies, Huang–Rhys factors, light, barriers and cross-sections. Cross-sections follow Alkauskas, Yan and Van de Walle (Phys. Rev. B 90, 075202), on each method's anharmonic curves. All take HSE06's electron–phonon coupling with the bands within 26 meV of the edge, uncorrected for the cell's charge, and a point charge's Sommerfeld factor at HSE06's harmonic mean mass. That analysis is by our own code. There is no spin–orbit coupling, dispersion term, vibrational entropy or narrowing of the gap by vibrations.", "lab_check": {"result": "This kind missed most of the marks that were set before it was compared with measurements. Only its levels passed. The figures are HSE06's, mostly for Si, Ge and GaN, and no gate oxide or silicon nitride was checked.", "levels": "Passed in HSE06 and DD-r²SCAN, and missed in the other two. 55 of 57 were found, and missed by 0.13 eV on average (10% of the gap), and by up to 0.67. DD-r²SCAN's missed by 0.13, HISS's by 0.18 and r²SCAN's by 0.28. Differences within a host missed by 0.14 eV, which is 90% of their mean size, though those over 0.2 eV had the right sign in 93% of pairs. The only three in oxides (Ga₂O₃ and ZnO) were all about 0.4 eV too shallow (34 to 71% of their depth). HSE06's gaps of GaN and AlN are 8% too narrow, and the other hybrids' 5 to 16% too wide. Oxides' gaps may be further off.", "relaxation_energies": "Missed. 20 were too large by 0.17 eV on average (53% of the measured mean), as an offset and not a factor, and the other hybrids' were larger still. In GaN about 0.07 eV of that comes from how the measured ones are defined. Changes within a host were good to 28%, and those over 0.1 eV had the right sign in 96% of pairs. Ten phonon energies were 37% too low, largely as they leave out the ions beyond the cell.", "light": "Missed. All 16 energies were too low, by 0.45 eV on average (17%; DD-r²SCAN's missed by 12% and HISS's by 11%) and by up to 1.3 in ZnO, though changes over 0.2 eV within a host all had the right sign. Ten widths in GaN were within 11% on average, but their order was unreliable.", "cross_sections": "Missed badly. 30 of 44 got a value. The 16 that release under three times their relaxation energy were off by a median factor of 10, and by up to 10⁵. The other 14 were off by a median factor of about 6,000, and by up to 10¹⁰ or more, nearly all too low, as were all 7 at attractive centres.", "barriers": "Missed. The cross-sections' own had a value for only 11, which missed by 0.02 eV on average, or as much as their size. Of the 16 classical barriers on the curves, 8 were under 0.1 eV, and the rest were 0.12 to 2.3 eV. So a high barrier or a small cross-section here doesn't show that the real capture is slow."}, "known_error": "A random sample, of 69 levels of 25 defects, was repeated in HSE06 in a cell about twice as large, at one k-point. In gaps over 2 eV the levels moved by 0.3% of the gap on average, the relaxation energies by 1.5% of their mean and the barriers by 5% of theirs. In narrower gaps those were 1.3%, 7% and 27%, the last mostly in a few cases. Cross-sections typically moved under twofold, but at worst by over 10⁵ (in Ge). By the later, fuller set of those repeats, about one in nine distances between the minima, and one in seven Huang–Rhys factors, moved by 10% or more. Searching 26 crossings in all coordinates changed their barriers by about 20% of their mean, and lowered 5 by over 0.1 eV. In a small cell, VASP's HSE06 repeated 172 sums of the two relaxation energies to 0.3% of their mean in the wider gaps, and to 0.5% in the narrower. In one more it ended in another electronic state, and was 55% higher. A barrier that rests on an extended curve is rough. Searching 47 defects again, with three times the random moves, found a state that was over 0.1 eV lower at 5 of their 154 stable charges (3%), all in oxides.", "definitions": "Q is the mass-weighted distance along the straight line from the higher charge's minimum (x = 0) to the lower's (x = 1). A charge's relaxation energy is its energy at the other's structure above its own minimum. Its phonon energy is from the cell's curvature along Q about that minimum, and its Huang–Rhys factor counts the phonons in its relaxation. A barrier on the curves is the least classical energy at which the two states meet, with the carrier at its band's edge. Tunnelling or a crossing off the line can make a real activation energy far lower, and a repulsive centre's field adds to it. Marcus's is (released − λ)²/4λ, for the mean relaxation energy λ, where the two are within twofold. A capture is inverted if it releases more than the final charge's relaxation energy. Light's energies are vertical ones, between the level and that band's edge. They're given where they lie in the gap and both charges keep the carrier on the defect, and don't show that it glows. A width is at half height, for a Gaussian. It takes one vibration along the line for all those in the cell, and so is narrower than they would give wherever soft and stiff ones both take part. A cross-section is for direct capture by many phonons alone, into one final structure, and is the coefficient over √(3kT/m), with the density-of-states mass. It leaves out capture through excited or hydrogen-like states, other vibrations, Auger capture and light, so a real one can be far larger. The carrier is taken to be in its band, though many oxides trap holes by themselves. A host's atom between the sites, with an empty site beside it, has sometimes just swung aside by about 1 Å, with its bonds whole. A small v is a vacancy.", "notes_with_values_in_HSE06_unless_they_name_another_method": ["Some of these results are doubtful; see the notes after them."], "band_gap_eV": {"HSE06": 8.11, "DD-r²SCAN": 10.15, "HISS": 9.45, "r²SCAN": 7.15}, "level_above_valence_band_eV": {"HSE06": 7.01, "DD-r²SCAN": 8.2, "HISS": 7.75, "r²SCAN": 6.33}, "distance_between_the_minima_u½Å": {"HSE06": 1.95, "DD-r²SCAN": 1.88, "HISS": 1.87, "r²SCAN": 2.09}, "longest_move_of_an_atom_Å": {"HSE06": 0.22, "DD-r²SCAN": 0.19, "HISS": 0.18, "r²SCAN": 0.26}, "part_of_each_relaxation_energy_from_ions_beyond_the_cell_eV": 0.39, "states": [{"charge": -3, "net_spin_μB": 1, "structure_in_HSE06": "One O lies between the sites, with 4 Al at 1.83 to 1.99 Å and 2 O at 2.17 to 2.31 Å. One O lies between the sites, with 4 Al at 1.83 to 1.95 Å and 3 O at 2.17 to 2.29 Å. One Ta lies 0.36 Å from a 6-fold site of Al, with 5 O at 2.03 to 2.30 Å and 2 Al at 2.57 to 2.58 Å. A 4-fold site of O is empty, 1.18 Å from the O, 1.05 Å from the O and 4.32 Å from the Ta. A 4-fold site of O is empty, 1.75 Å from the O, 3.78 Å from the O and 1.62 Å from the Ta. The two empty sites are 2.73 Å apart. Of the host's other atoms, these have drawn together: Al–Al from 3.22 to 2.58 Å. Of the host's other atoms, these have drawn apart: O–Al from 1.97 to 2.59 Å.", "relaxation_energy_eV": {"HSE06": 1.18, "DD-r²SCAN": 1.22, "HISS": 1.22, "r²SCAN": 1.16}, "phonon_energy_meV": {"HSE06": 42, "DD-r²SCAN": 45, "HISS": 45, "r²SCAN": 39}, "Huang_Rhys_factor": {"HSE06": 22.0, "DD-r²SCAN": 22.0, "HISS": 22.0, "r²SCAN": 23.0}}, {"charge": -4, "net_spin_μB": 0, "structure_in_HSE06": "One O lies between the sites, with 4 Al at 1.83 to 1.95 Å and 2 O at 2.15 to 2.33 Å. One O lies between the sites, with 4 Al at 1.83 to 1.91 Å and 3 O at 2.15 to 2.27 Å. One Ta lies 0.40 Å from a 6-fold site of Al, with 5 O at 2.03 to 2.35 Å and 3 Al at 2.50 to 2.58 Å. A 4-fold site of O is empty, 1.08 Å from the O, 1.12 Å from the O and 4.28 Å from the Ta. A 4-fold site of O is empty, 1.80 Å from the O, 3.84 Å from the O and 1.57 Å from the Ta. The two empty sites are 2.73 Å apart. Of the host's other atoms, these have drawn together: Al–Al from 3.22 to 2.50 Å. Of the host's other atoms, these have drawn apart: O–Al from 1.97 to 2.59 Å, Al–O from 1.97 to 2.61 Å, Al–O from 1.97 to 2.62 Å and O–Al from 1.97 to 2.70 Å.", "relaxation_energy_eV": {"HSE06": 1.18, "DD-r²SCAN": 1.23, "HISS": 1.23, "r²SCAN": 1.17}, "phonon_energy_meV": {"HSE06": 42, "DD-r²SCAN": 45, "HISS": 45, "r²SCAN": 39}, "Huang_Rhys_factor": {"HSE06": 22.0, "DD-r²SCAN": 22.0, "HISS": 22.0, "r²SCAN": 24.0}}], "electron_capture": {"reaction": "Ta_Al(-3) + e⁻ → Ta_Al(-4)", "centre": "repulsive", "energy_released_eV": {"HSE06": 1.1, "DD-r²SCAN": 1.95, "HISS": 1.69, "r²SCAN": 0.83}, "barrier_on_the_curves_eV": {"HSE06": 0.0, "HISS": 0.05, "r²SCAN": 0.03}, "Marcus's_barrier_eV": {"HSE06": 0.0, "DD-r²SCAN": 0.11, "HISS": 0.04, "r²SCAN": 0.03}, "emitted_light_eV": {"DD-r²SCAN": 0.72, "HISS": 0.47}, "absorbed_light_that_frees_the_carrier_eV": {"HSE06": 2.28, "DD-r²SCAN": 3.17, "HISS": 2.92, "r²SCAN": 1.99}, "doubts_on_the_cross_section": "The coupling along the line is very weak, as it is where symmetry forbids it, so other vibrations, or a band just past the edge, may carry the capture. A point charge overstates the repulsion of so heavy or weakly screened a carrier.", "direct_multiphonon_cross_section_at_300_K_cm²": {"HSE06": 5.1e-23, "DD-r²SCAN": 5.5e-24, "HISS": 2e-23, "r²SCAN": 2.7e-23}, "its_range_among_the_hybrids_in_decades": 1.0, "in_HSE06": {"coupling_eV_per_u½Å": 0.0013, "coupling_taken_at": "Ta_Al(-4)", "Sommerfeld_factor_at_300_K": 7.3e-06, "coefficient_at_300_K_cm³_per_s": 9.6e-16, "cross_section_cm²": {"150 K": 1.6e-24, "450 K": 2.4e-22}, "its_activation_energy_near_300_K_eV": 0.11}}, "hole_capture": {"reaction": "Ta_Al(-4) + h⁺ → Ta_Al(-3)", "centre": "attractive", "energy_released_eV": {"HSE06": 7.01, "DD-r²SCAN": 8.2, "HISS": 7.75, "r²SCAN": 6.33}, "barrier_rests_on_an_extended_curve_in": "HSE06, DD-r²SCAN, HISS and r²SCAN", "barrier_on_the_curves_eV": {"HSE06": "over 2.5", "DD-r²SCAN": "over 2.5", "HISS": "over 2.5", "r²SCAN": "over 2.5"}, "Marcus's_barrier_eV": {"HSE06": "over 2.5", "DD-r²SCAN": "over 2.5", "HISS": "over 2.5", "r²SCAN": "over 2.5"}, "emitted_light_eV": {"HSE06": 5.83, "DD-r²SCAN": 6.98, "HISS": 6.53, "r²SCAN": 5.16}, "its_width_at_0_K_eV": {"HSE06": 0.64, "DD-r²SCAN": 0.66, "HISS": 0.66, "r²SCAN": 0.63}, "absorbed_light_that_frees_the_carrier_eV": {"DD-r²SCAN": 9.43, "HISS": 8.98}, "doubts_on_the_cross_section": "In HSE06 the capture releases over three times its relaxation energy, where one vibration gives far too little, and other routes usually take over. An attractive centre often captures much faster through its hydrogen-like states.", "direct_multiphonon_cross_section_at_300_K_cm²": {"HSE06": "under 1e-24", "DD-r²SCAN": "under 1e-24", "HISS": "under 1e-24", "r²SCAN": "under 1e-24"}, "in_HSE06": {"coupling_eV_per_u½Å": 0.0082, "coupling_taken_at": "Ta_Al(-3)", "Sommerfeld_factor_at_300_K": 61.0}}, "agreement_between_methods": {"the_level_lies": {"in the gap's upper half": "HSE06, DD-r²SCAN, HISS and r²SCAN"}, "the_lower_barrier_on_the_curves_is": {"the electron's": "HSE06, DD-r²SCAN, HISS and r²SCAN"}, "the_electron's_capture_is": {"not inverted": "HSE06 and r²SCAN", "inverted": "DD-r²SCAN and HISS"}, "the_hole's_capture_is": {"inverted": "HSE06, DD-r²SCAN, HISS and r²SCAN"}, "range_of_λ_among_the_hybrids_as_percent_of_its_mean": 4}, "atoms_in_HSE06": {"orbital_that_takes_the_carrier": "By Löwdin's projections at x = 0.5 and one k-point, which can make like atoms differ, it has 61% on Ta1 (mostly d), 9% on Al1 (mostly s) and 7% on Al3 (mostly p), and 1% on the half of the atoms that is furthest from the defect.", "bonds_and_near_distances_that_change_most_Å_from_-3_to_-4": ["O7–Al1 2.175 → 2.319", "Al7–O4 2.197 → 2.276", "O5–Ta1 2.062 → 2.129", "O6–Al7 2.242 → 2.305", "Al1–O1 1.829 → 1.884", "Al3–O1 1.881 → 1.829"], "columns": "atom | place at x = 0, in Å from the defect's middle | move to x = 1, in Å | moments at x = 0 and 1, in μB | Bader charges likewise", "nearest_atoms": ["O1 | 0.54 -0.16 -0.15 | -0.05 -0.05 -0.08 | 0.01 0.00 | -1.76 -1.77", "O2 | 0.58 -1.35 -1.97 | 0.01 -0.03 -0.05 | 0.00 0.00 | -1.72 -1.72", "Ta1 | -0.99 1.71 2.15 | 0.03 -0.02 -0.03 | 0.59 0.00 | 0.28 -0.17", "Al1 | -1.08 -0.49 0.64 | -0.01 0.00 0.12 | 0.07 0.00 | 2.37 2.25", "Al2 | 1.10 -2.06 -0.36 | -0.03 0.00 -0.02 | 0.00 0.00 | 2.59 2.59", "Al3 | 1.16 0.44 1.51 | -0.05 0.10 -0.20 | 0.06 0.00 | 2.39 2.28", "Al4 | 1.16 0.44 -1.81 | 0.01 -0.01 -0.05 | 0.00 0.00 | 2.59 2.59", "Al5 | -1.19 -0.92 -2.43 | -0.01 0.00 0.01 | 0.00 0.00 | 2.58 2.58", "Al6 | 1.10 -2.06 -3.72 | -0.01 0.00 -0.01 | 0.00 0.00 | 2.58 2.58", "O3 | 0.58 1.86 3.41 | -0.04 0.01 0.05 | 0.02 0.00 | -1.61 -1.61", "O4 | -0.40 3.34 1.03 | 0.00 0.07 0.01 | 0.05 0.00 | -1.63 -1.65", "O5 | -2.16 0.45 3.29 | -0.03 -0.01 0.04 | 0.05 0.00 | -1.64 -1.67", "Al7 | -1.18 1.87 -0.41 | 0.04 -0.05 0.00 | 0.03 0.00 | 2.45 2.40", "O6 | -2.84 1.97 1.09 | -0.01 0.01 0.03 | 0.01 0.00 | -1.65 -1.66", "O7 | -1.88 0.38 -1.19 | -0.02 0.01 -0.05 | 0.00 0.00 | -1.75 -1.74"]}, "curves_in_HSE06": {"columns": "x | Q in u½Å | the cell's energy in eV above its own minimum, of Ta_Al(-3) | of Ta_Al(-4). Brackets mark a point that the curve leaves out, as one charge's electrons are changing their state there or before it, and a dash one that wasn't obtained.", "points": ["-1.75 | -3.40 | 2.620 | (5.505)", "-1.30 | -2.53 | 1.411 | (4.024)", "-0.86 | -1.67 | 0.606 | 2.684", "-0.42 | -0.82 | 0.142 | 1.573", "0.00 | 0.00 | 0.000 | 0.784", "0.25 | 0.49 | 0.049 | 0.442", "0.50 | 0.97 | 0.197 | 0.197", "0.75 | 1.46 | 0.443 | 0.049", "1.00 | 1.95 | 0.784 | 0.000", "1.42 | 2.76 | (1.553) | 0.142", "1.86 | 3.63 | – | 0.602", "2.32 | 4.51 | – | 1.402", "2.79 | 5.43 | – | 2.602"]}, "host_crystal": {"primitive_cell_Å": ["-4.7596 0.0000 0.0000", "2.3798 -4.1219 0.0000", "-2.3798 1.3740 4.3321"], "supercell_matrix": [[-2, -3, -1], [0, 2, -1], [3, 0, -1]], "nearest_image_Å": 12.7, "means_over_directions_in_r²SCAN": {"optical_permittivity": 3.1, "static_permittivity": 10.1, "mean_longitudinal_optical_phonon_meV": 108}, "masses_of_one_band_and_valley_in_HSE06": {"electron": {"density_of_states": 0.38, "harmonic_mean": 0.38}, "hole": {"density_of_states": 2.1, "harmonic_mean": 0.9}}}, "notes_on_the_results": {"notes_with_values_in_HSE06_unless_they_name_another_method": ["This Ta_Al(-3) lies 0.43 eV above the lowest that was found at that charge, and so is metastable. The level between the two charges' lowest states is at 7.44 eV from the valence band's edge.", "Ta_Al(-3) is never the lowest charge (a negative U), by at least 0.50 eV: -2 and -4 are equal at 7.94 eV from the valence band's edge.", "In HSE06, DD-r²SCAN, HISS and r²SCAN the charge correction of Ta_Al(-4) is large or fits poorly, so the level is less sure."]}, "run_times": ["HSE06 relaxation and search for lower electronic states in our DFT code, 4 runs (190 atoms): 23 to 36 s each on one H100.", "HSE06 in our DFT code: both charges' relaxations, the points of both curves, and the searches for lower electronic states (190 atoms): 168 s on one H100.", "HSE06 relaxation of the perfect supercell, and band edges in the primitive cell, in our DFT code (190 atoms): 22 s on one H200.", "HSE06 electron–phonon couplings with the band edges in our DFT code (190 atoms): 122 s on one H100.", "DD-r²SCAN in our DFT code: both charges' relaxations, the points of both curves, and the searches for lower electronic states (190 atoms): 273 s on one H100.", "DD-r²SCAN relaxation of the perfect supercell, and band edges in the primitive cell, in our DFT code (190 atoms): 14 s on one H200.", "HISS in our DFT code: both charges' relaxations, the points of both curves, and the searches for lower electronic states (190 atoms): 240 s on one H100.", "HISS relaxation of the perfect supercell, and band edges in the primitive cell, in our DFT code (190 atoms): 28 s on one H200.", "r²SCAN in our DFT code: both charges' relaxations, the points of both curves, and the searches for lower electronic states (190 atoms): 1,013 s on 32 vCPUs (AMD EPYC 9755).", "r²SCAN relaxation of the perfect supercell, and band edges in the primitive cell, in our DFT code (190 atoms): 12 s on 32 vCPUs (AMD EPYC)."]}